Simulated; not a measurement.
{"formula": "C3H6NO5PZn", "space_group": "P2_1/c", "property": "refractive index and optical absorption", "method": {"name": "r²SCAN+rVV10 by independent particles, moved to HSE06's gap, without excitons, local fields, phonons or spin–orbit coupling", "program": "dft", "known_error": "In our tests on 54 crystals with direct gaps over 1.2 eV, it missed the refractive index measured below the gap by 3% on average, while Abbe numbers were about a quarter too high, and absorption near the edge was often only half the measured."}, "notes": ["The onsets share the error of HSE06's gap. In our tests on 19 crystals other than halides to which it gave over 6 eV, HSE06 missed the measured gap, mostly an edge of absorption, by 0.65 eV on average, and was usually too narrow.", "The remaining notes are on the crystal's structure and ground state.", "The gap in r²SCAN+rVV10 is typically 20 to 30% too narrow, by our tests."], "structure": {"cell": {"a": 8.161, "b": 9.777, "c": 8.71, "beta": 108.97}, "sites": [["N", "4e", 0.192, 0.0482, 0.4317], ["H", "4e", 0.1233, 0.5311, 0.6186], ["H", "4e", 0.1063, 0.5328, 0.8933], ["H", "4e", 0.1516, 0.1048, 0.513], ["H", "4e", 0.2237, 0.1085, 0.0554], ["H", "4e", 0.3098, 0.2049, 0.3395], ["H", "4e", 0.3104, 0.0062, 0.4948], ["Zn", "4e", 0.346, 0.6864, 0.3577], ["C", "4e", 0.0319, 0.2125, 0.2215], ["C", "4e", 0.2015, 0.1339, 0.2933], ["C", "4e", 0.2285, 0.0438, 0.1595], ["P", "4e", 0.4342, 0.5464, 0.7207], ["O", "4e", 0.0328, 0.1831, 0.6397], ["O", "4e", 0.0978, 0.6594, 0.2519], ["O", "4e", 0.4415, 0.6341, 0.5801], ["O", "4e", 0.4232, 0.5608, 0.2254], ["O", "4e", 0.4401, 0.6323, 0.8697]], "relaxed_in": "r²SCAN+rVV10", "starting_structure": "a measured one from the Crystallography Open Database"}, "values": {"refractive_index_at_long_wavelengths": 1.61, "electronic_permittivity": 2.58, "refractive_index_at_589_nm": 1.62, "refractive_index_at_589_nm_by_polarisation": {"at 35° from c": 1.59, "along b": 1.63, "at 16° from a": 1.64}, "birefringence_at_long_wavelengths": 0.048, "birefringence_at_589_nm": 0.051, "abbe_number": 63, "onset_of_direct_absorption_at_1_per_μm_eV": 6.75, "onset_above_band_gap_eV": 0.17, "onset_of_direct_absorption_at_10_per_μm_eV": 7.13, "direct_absorption_at_589_nm_per_μm": 0, "efficiency_of_an_ideal_solar_cell_0.5_μm_thick_by_direct_absorption_percent": 0.0}, "ground_state": {"method": "r²SCAN+rVV10", "program": "dft", "energy_above_hull_meV_per_atom": 133, "magnetic_order": "none"}, "notes_on_the_results": {"notes": ["Every transition is moved up by 1.36 eV, which makes the least direct gap 6.59 eV, as in HSE06. That is also its band gap, to within 0.02 eV.", "The transition across r²SCAN+rVV10's least direct gap, at Γ, is forbidden or nearly so: its Kane energy 2|p|²/m is under 0.01 eV. The first transition at that point whose mean Kane energy is 1 eV or more lies 0.60 eV higher.", "Some polarisation reaches 1 per μm at 6.74 eV, and at 6.93 eV all of them do, a spread of 0.19 eV. The first polarisation lies along b and the last at 29° from c, 90° apart.", "Up to 14 eV, the mean ε₂, smoothed by 0.1 eV, has a peak of 2.2 at 8.1 eV."]}, "run_times": {"this_property": ["HSE06 single point with band energies (68 atoms, 8 k-points, bands at 5 k-points): 29 s on 32 vCPUs (AMD EPYC).", "r²SCAN+rVV10 single point with independent-particle optics (68 atoms, 36 k-points, 301 bands, k·p interpolation between the k-points): 69 s on 16 vCPUs (AMD EPYC).", "r²SCAN+rVV10 single point with independent-particle optics (68 atoms, 36 k-points, 1 k-point for the optics, 109 empty bands): 39 s on 16 vCPUs (AMD EPYC).", "Together these used 44 vCPU-minutes."]}}